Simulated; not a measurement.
{"molecule": "Os(OH)4", "what": "The cross section and rate for the ionisation of tetrahydroxoosmium by electrons, with its polarisability, in the gas", "formula": "H4O4Os", "ligands": {"OH": "hydroxo"}, "about": "Each species is calculated as one molecule in vacuum, in its lowest form found. Molecules are chosen to fill series, and some have never been made.", "series": ["The ions of M(OH)4, in the gas", "The ions of OsX4, in the gas", "The ions of Os(OH)ₙ, in the gas"], "method": {"structure": "The lowest form found of the neutral, a triplet, from starts that the learned potential OrbMol-v2 proposed. It was relaxed in ωB97X-D3(BJ), in PySCF.", "cross_section": "The binary-encounter-Bethe (BEB) model of Kim and Rudd (Phys. Rev. A 50, 3954), a formula with no fitted constant, on the binding and kinetic energies of Hartree–Fock orbitals from PySCF 2.15.1. Those are in def2-TZVP. The level with the largest share (96%) of the orbital that ωB97X-D3(BJ)'s ion lacks is moved to ωB97M-V's vertical ionisation energy, as is any that lies above that, and the others keep Hartree–Fock's energies, which are often too deep. The rates depend strongly on those levels, so they're rougher than the peak. It's the total over all the ions that a collision gives, but leaves out excitation followed by autoionisation. Orbitals of like energies are listed together. Atoms beyond Ne have that basis uncontracted, and SBKJC core potentials, after Huo and Kim (Chem. Phys. Lett. 319, 576). Ionisation from those cores is left out.", "on_G₀W₀'s_levels": "The same sum, on ωB97X-D3(BJ)'s orbitals in that basis, with their binding energies from PySCF's G₀W₀ (density-fitted, by analytic continuation), and with no level moved. Each estimates a band of the photoelectron spectrum, without spin–orbit coupling, though beyond about 20 eV a real band often breaks up into satellites. Levels that DFT puts deeper than 40 eV only keep DFT's energies, and are marked so. A level's make-up is Löwdin's, in the free atoms' orbitals. Each spin has levels of its own, which only roughly stand for the ion's multiplets.", "dipole_and_polarisability": "ωB97M-V without its VV10 term, in PySCF, with all electrons in x2c-TZVPPall and diffuse functions. The polarisability is the electronic part alone, from the dipole in small static fields."}, "checks_against_measurements": ["On 1 measured peak cross section of a transition metal's compound, BEB on Hartree–Fock's levels is off by 0.30 Å² (2.0%), but that is too few to judge. BEB on G₀W₀'s levels is off by 9.7%.", "The rates, and the cross sections away from the peak, aren't checked.", "On 23 measured first photoelectron bands of transition metals' compounds (mostly closed shells), G₀W₀ is off by a mean of 0.25 eV (2.6%) and at most 0.7 eV, which passes the limit of 5% that was set beforehand. Their deeper levels aren't checked.", "On 16 measured polarisabilities (of hydrides, halides, three metallocenes and OsO4), ωB97M-V is off by a mean of 0.31 Å³ (3.6%), which passes the limit of 6% that was set beforehand, as do its trends. It had no case like this one, so this counts as unchecked."], "doubts": ["Some of these results are doubtful; see the notes after them."], "vertical_ionisation_energy_eV": {"ωB97M-V": 9.17, "PBE0-D3(BJ)": 8.94, "r²SCAN-D4": 8.61, "B2GP-PLYP-D3(BJ)": 8.72, "CCSD(T)": 8.79}, "Hartree–Fock_orbitals_[binding_eV,kinetic_eV,electrons]": [[11.4, 49.0, 1], [11.6, 71.2, 1, "moved to the ionisation energy"], [12.4, 54.9, 2], [12.9, 68.2, 1], [13.5, 61.0, 3], [13.6, 52.9, 1], [14.7, 58.7, 3], [14.8, 64.7, 2], [15.3, 63.3, 1], [15.8, 54.0, 2], [17.1, 55.9, 2], [17.7, 54.2, 2], [18.3, 56.1, 1], [19.0, 54.1, 3], [19.8, 52.3, 1], [20.8, 51.4, 1], [21.5, 49.1, 1], [35.3, 73.8, 3], [36.2, 75.2, 3], [37.3, 72.2, 2], [63.4, 57.2, 2], [64.5, 56.9, 1], [67.5, 56.7, 2], [68.5, 56.6, 1], [109.7, 43.3, 1], [112.6, 42.7, 1], [559.9, 794.5, 8]], "BEB_cross_section_Å²": {"10 eV": 0.0379, "12 eV": 0.158, "15 eV": 0.751, "20 eV": 2.73, "30 eV": 6.33, "50 eV": 9.79, "70 eV": 11.0, "100 eV": 11.3, "200 eV": 9.82, "500 eV": 6.18, "1000 eV": 3.86}, "its_peak": {"eV": 95, "Å²": 11.4}, "BEB_rate_coefficient_for_Maxwellian_electrons_m³_per_s": {"kT = 2 eV": {"value": 1.3e-16, "with_the_methods'_highest_and_lowest_ionisation_energies": [1.3e-16, 1.6e-16]}, "kT = 3 eV": {"value": 1.3e-15, "with_the_methods'_highest_and_lowest_ionisation_energies": [1.3e-15, 1.4e-15]}, "kT = 5 eV": {"value": 9.9e-15, "with_the_methods'_highest_and_lowest_ionisation_energies": [9.9e-15, 1e-14]}, "kT = 10 eV": {"value": 6.2e-14, "with_the_methods'_highest_and_lowest_ionisation_energies": [6.2e-14, 6.3e-14]}}, "on_G₀W₀'s_levels": {"G₀W₀_levels_[binding_eV,kinetic_eV,electrons,make-up]": [[8.8, 71.5, 1, "52% O 2p, 47% Os 5d"], [9.2, 46.6, 1, "67% Os 5d, 22% Os 6s"], [9.9, 58.2, 2, "64% Os 5d, 20% O 2p"], [10.9, 59.1, 1, "97% O 2p"], [11.8, 63.5, 2, "96% O 2p"], [12.0, 64.2, 1, "97% O 2p"], [12.2, 57.4, 1, "79% O 2p"], [12.8, 63.8, 3, "88% O 2p"], [12.9, 57.6, 2, "96% O 2p"], [13.2, 65.3, 1, "81% O 2p"], [13.7, 53.3, 1, "51% O 2p, 49% Os 5d"], [14.1, 54.7, 2, "68% O 2p, 31% Os 5d"], [15.1, 57.2, 1, "69% O 2p, 24% Os 5d"], [15.8, 56.6, 2, "68% O 2p"], [16.2, 56.6, 1, "77% O 2p"], [17.1, 58.1, 2, "76% O 2p"], [17.4, 52.1, 2, "68% O 2p"], [19.0, 51.3, 2, "62% O 2p, 22% Os 5d"], [30.2, 74.7, 3, "77% O 2s"], [31.0, 75.9, 3, "77% O 2s"], [31.9, 73.0, 2, "71% O 2s"], [57.3, 57.2, 2, "99% Os 5p", "DFT's"], [58.8, 56.9, 3, "98% Os 5p", "DFT's"], [59.8, 56.6, 1, "97% Os 5p", "DFT's"], [99.3, 43.7, 2, "98% Os 5s", "DFT's"], [523.6, 793.9, 8, "100% O 1s", "DFT's"]], "BEB_cross_section_Å²": {"10 eV": 0.11, "12 eV": 0.577, "15 eV": 1.97, "20 eV": 4.81, "30 eV": 8.98, "50 eV": 12.8, "70 eV": 14.0, "100 eV": 14.1, "200 eV": 11.9, "500 eV": 7.35, "1000 eV": 4.55}, "its_peak": {"eV": 86, "Å²": 14.2}, "BEB_rate_coefficient_for_Maxwellian_electrons_m³_per_s": {"kT = 2 eV": 3.4e-16, "kT = 3 eV": 2.7e-15, "kT = 5 eV": 1.8e-14, "kT = 10 eV": 9.2e-14}, "agreement": "Its first level, at 8.85 eV, is 3% below ωB97M-V's vertical ionisation energy without its spin–orbit shift. Its peak is 25% above that on Hartree–Fock's levels, and its rate at kT = 3 eV is 116% above theirs."}, "in_ωB97M-V": {"dipole_moment_D": 0.69, "mean_polarisability_Å³": 9.47}, "atoms_in_ωB97X-D3(BJ)_Å": "Os 0.000 0.000 0.000; O -0.135 -1.835 0.167; H -0.877 -2.228 -0.315; O 1.428 0.077 1.286; H 1.692 -0.758 1.683; O -1.412 -0.077 -1.304; H -1.840 0.756 -1.519; O -0.169 1.833 0.167; H 0.377 2.223 0.865", "notes_on_the_results": {"doubts": ["ωB97M-V is 0.39 eV from CCSD(T) for the vertical ionisation energy, so the main value is unsure.", "The methods disagree on the spin of Os(OH)4: the singlet is lower in ωB97M-V, by up to 0.02 eV. The relaxed Os(OH)4 is taken as the triplet in every method.", "The quintet of Os(OH)4 lies too close to its triplet to be sure of its spin."]}, "run_times": ["ωB97X-D3(BJ) relaxations of a neutral species, with its vibrations, and its single points in four functionals and with spin–orbit coupling, and its ions at that structure, its Hartree–Fock orbitals and its dipole in small fields, in PySCF (9 atoms): 1,181 s on 8 vCPUs (AMD EPYC).", "ωB97X-D3(BJ) single points of a neutral and its cation, with the neutral's Hartree–Fock orbitals and G0W0 levels, in PySCF (9 atoms): 72 s on 4 vCPUs (AMD EPYC)."]}